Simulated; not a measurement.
{"formula": "BaVSe3", "space_group": "Cmc2_1", "property": "Bader charges", "method": {"name": "r²SCAN+rVV10, with Bader's analysis of the density", "program": "our DFT code", "known_error": "In our tests on over 100 crystals, our DFT code's and VASP's mean charges of an element differed by 0.01 e in the median, and by about 0.3 e at most, in perchlorates, where our DFT code's match a calculation with all the electrons."}, "notes": ["Sites are numbered by element in the order of the structure's list, and are given only where an element's atoms differ by 0.05 e or more.", "A Bader charge is not an oxidation state: in a salt it's usually smaller, and in an alloy it also counts how the atoms share the space.", "Our own script averages the atoms' charges, and gives any maximum of the density on a bond between two like atoms of a non-metal or metalloid to those atoms.", "Electrons between the atoms, as in an electride, count as an atom's unless the density has a maximum there.", "The remaining notes are on the crystal's structure and ground state.", "r²SCAN+rVV10 can give a metal moments that are too large, or that the real one lacks, and can choose the wrong order."], "caution": "The crystal's structure or ground state is in some doubt; see the notes after the results.", "structure": {"cell": {"a": 7.103, "b": 11.937, "c": 5.901}, "sites": [["Ba", "4a", 0, 0.1613, 0], ["V", "4a", 0, 0.4717, 0.2717], ["Se", "4a", 0, 0.3235, 0.5162], ["Se", "8b", 0.2445, 0.4179, 0.9889]], "relaxed_in": "r²SCAN+rVV10", "starting_structure": "a calculated one from the Open Quantum Materials Database"}, "values": {"mean_charges_e": {"Ba": 1.51, "V": 1.4, "Se": -0.97}, "charges_of_unlike_sites_e": {"Se1": -0.89, "Se2": -1.01}, "mean_basin_volumes_Å3": {"Ba": 26.9, "V": 9.9, "Se": 29.4}}, "ground_state": {"method": "r²SCAN+rVV10", "program": "our DFT code", "energy_above_hull_meV_per_atom": 0, "magnetic_order": "ferromagnetic"}, "notes_on_the_results": {"notes": ["The remaining notes are on the crystal's structure and ground state.", "The ground state's bands, in r²SCAN+rVV10, touch or overlap only slightly, and that functional can close a real gap."]}, "run_times": {"this_property": ["Our DFT code, r²SCAN+rVV10 single point with Bader charges (10 atoms, 448 k-points, spin-polarised): 61 s on 16 vCPUs (AMD EPYC)."]}}